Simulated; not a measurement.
{"formula": "C22H32N8O10PtS4", "space_group": "P-1", "property": "Bader charges", "method": {"name": "r²SCAN+rVV10, with Bader's analysis of the density", "program": "our DFT code", "known_error": "In our tests on over 100 crystals, our DFT code's and VASP's mean charges of an element differed by 0.01 e in the median, and by about 0.3 e at most, in perchlorates, where our DFT code's match a calculation with all the electrons."}, "notes": ["Sites are numbered by element in the order of the structure's list, and are given only where an element's atoms differ by 0.05 e or more.", "A Bader charge is not an oxidation state: in a salt it's usually smaller, and in an alloy it also counts how the atoms share the space.", "Our own script averages the atoms' charges, and gives any maximum of the density on a bond between two like atoms of a non-metal or metalloid to those atoms.", "The values leave out spin–orbit coupling.", "The remaining notes are on the crystal's structure and ground state.", "With spin–orbit coupling a gap in r²SCAN+rVV10 is usually too narrow, so it needn't be nearer the real one than the gap without."], "caution": "The crystal's structure or ground state is in some doubt; see the notes after the results.", "structure": {"cell": {"a": 8.844, "b": 9, "c": 10.162, "alpha": 71.55, "beta": 89.83, "gamma": 75.12}, "sites": [["N", "2i", 0.0924, 0.1316, 0.6], ["N", "2i", 0.1804, 0.8726, 0.6443], ["N", "2i", 0.3695, 0.8036, 0.9331], ["N", "2i", 0.474, 0.994, 0.8189], ["H", "2i", 0.0759, 0.3668, 0.5977], ["H", "2i", 0.0847, 0.6558, 0.4919], ["H", "2i", 0.062, 0.7257, 0.3056], ["H", "2i", 0.1974, 0.7508, 0.6931], ["H", "2i", 0.2494, 0.2087, 0.4493], ["H", "2i", 0.2722, 0.4803, 0.3224], ["H", "2i", 0.2976, 0.7415, 0.9934], ["H", "2i", 0.3085, 0.5243, 0.6928], ["H", "2i", 0.3244, 0.1566, 0.2391], ["H", "2i", 0.3358, 0.5108, 0.5413], ["H", "2i", 0.3618, 0.8708, 0.5055], ["H", "2i", 0.3767, 0.8607, 0.2583], ["H", "2i", 0.4453, 0.4336, 0.3859], ["H", "2i", 0.4303, 0.2143, 0.6532], ["H", "2i", 0.4613, 0.2277, 0.8212], ["H", "2i", 0.461, 0.3993, 0.0972], ["Pt", "1a", 0, 0, 0], ["C", "2i", 0.0061, 0.4713, 0.1518], ["C", "2i", 0.0013, 0.7101, 0.4001], ["C", "2i", 0.0733, 0.9869, 0.6793], ["C", "2i", 0.1262, 0.5349, 0.0686], ["C", "2i", 0.1305, 0.5424, 0.9221], ["C", "2i", 0.2135, 0.1069, 0.5173], ["C", "2i", 0.2688, 0.9433, 0.5454], ["C", "2i", 0.3505, 0.9654, 0.8925], ["C", "2i", 0.4316, 0.1514, 0.1882], ["C", "2i", 0.4985, 0.1538, 0.7542], ["C", "2i", 0.4975, 0.2701, 0.1172], ["O", "2i", 0.0166, 0.4345, 0.2797], ["O", "2i", 0.2249, 0.5801, 0.1228], ["O", "2i", 0.2487, 0.5629, 0.8599], ["O", "2i", 0.3393, 0.4245, 0.4092], ["O", "2i", 0.36, 0.5613, 0.6086], ["S", "2i", 0.0618, 0.0517, 0.2013], ["S", "2i", 0.2032, 0.1153, 0.92]], "relaxed_in": "r²SCAN+rVV10", "starting_structure": "a measured one from the Crystallography Open Database"}, "values": {"mean_charges_e": {"N": -1.32, "H": 0.29, "Pt": 0.25, "C": 0.59, "O": -1.22, "S": 0.02}, "charges_of_unlike_sites_e": {"H1": 0.08, "H2": 0.09, "H3": 0.09, "H4": 0.53, "H5": 0.19, "H6": 0.62, "H7": 0.54, "H8": 0.62, "H9": 0.13, "H10": 0.63, "H11": 0.14, "H12": 0.09, "H13": 0.63, "H14": 0.07, "H15": 0.07, "H16": 0.16, "C1": 0.94, "C2": 0.32, "C3": 0.82, "C4": 0.87, "C5": 0.88, "C6": 0.39, "C7": 0.42, "C8": 0.79, "C9": 0.38, "C10": 0.31, "C11": 0.42, "O1": -1.17, "O2": -1.19, "O3": -1.2, "O4": -1.26, "O5": -1.26, "S1": 0.0, "S2": 0.05}, "mean_basin_volumes_Å3": {"N": 11.8, "H": 4.5, "Pt": 22.9, "C": 8.9, "O": 17.6, "S": 24.6}}, "ground_state": {"method": "r²SCAN+rVV10", "program": "our DFT code", "energy_above_hull_meV_per_atom": 202, "magnetic_order": "none"}, "notes_on_the_results": {"notes": ["The remaining notes are on the crystal's structure and ground state.", "The ground state's band edges weren't searched for again with spin–orbit coupling, so its gap with that may be too wide.", "In our tests on crystals of molecules, so narrow a gap in r²SCAN+rVV10 was typically 25 to 40% narrower than HSE06's."]}, "run_times": {"this_property": ["Our DFT code, r²SCAN+rVV10 single point with Bader charges (77 atoms, 72 k-points): 71 s on 16 vCPUs (Intel Xeon)."]}}